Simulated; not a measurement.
{"formula": "IrAs2", "space_group": "P2_1/c", "property": "the gap in a hybrid made for molecules, with unscreened exchange at long range", "method": {"name": "a long-range corrected hybrid, starting from the crystal as relaxed in r²SCAN", "program": "dft", "settings": {"hybrid": "CAM-B3LYP"}, "run_in": "CAM-B3LYP", "as_run": ["The DFT code calculated the crystal as relaxed in r²SCAN, with no atom moved, in CAM-B3LYP, which has 19% exact exchange at short range and 65% at long range, with parameters fitted to molecules."], "in_general": "CAM-B3LYP (Yanai et al., 2004) and LC-ωPBE (Vydrov and Scuseria, 2006) lack a crystal's screening. Spin–orbit coupling and zero-point motion are left out. Allowing for those, in our tests CAM-B3LYP's gaps were 1 to 3 eV too wide in semiconductors and main-group oxides, and LC-ωPBE's 4 to 5, reaching 5 and 7 with partly filled d shells. CAM-B3LYP was within about 1 eV in alkali halides and alkaline-earth fluorides. The DFT code gives the levels and the moments. Our own scripts find the band edges, taking levels between the k-mesh's points from a like hybrid of shorter range."}, "notes": ["The DFT code calculated the crystal as relaxed in r²SCAN, with no atom moved, in CAM-B3LYP, which has 19% exact exchange at short range and 65% at long range, with parameters fitted to molecules."], "values": {"band_gap_by_CAM-B3LYP_in_eV": 3.65}, "structure": {"cell": {"a": 6.09, "b": 6.097, "c": 6.189, "beta": 112.89}, "sites": [["Ir", "4e", 0.2275, 0.0004, 0.2085], ["As", "4e", 0.1616, 0.1291, 0.8161], ["As", "4e", 0.3456, 0.6256, 0.1265]], "relaxed_in": "r²SCAN", "starting_structure": "a measured one from the Crystallography Open Database"}, "notes_on_the_results": {"notes": ["Band gap (CAM-B3LYP): 3.65 eV, indirect, from a point near k = (0.43, 0.49, −0.54) to Γ. The least direct gap is 3.84 eV, at the zone-boundary point k = (0.5, 0.5, −0.5). r²SCAN's own gap is 0.91 eV, from the zone-boundary point k = (0.5, 0, 0) to Γ, and its least direct gap is 1.20 eV. Here k is in the reciprocal axes of the conventional cell."]}, "run_times": {"this_calculation": ["CAM-B3LYP single point (12 atoms, 72 k-points): 1.7 min on 16 vCPUs (Intel Xeon).", "The DFT code, double-range-separated hybrid single point with band energies (12 atoms, 72 k-points, bands at 8 k-points): 3.3 min on 16 vCPUs (Intel Xeon).", "Together these used 79 vCPU-minutes."]}}